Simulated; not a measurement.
{"formula": "NiCl2", "space_group": "R-3m", "property": "barrier to an ion's migration", "of": {"ion": "Ni", "charge": 2, "mechanism": "vacancy", "path": "the easiest"}, "method": {"name": "r²SCAN+U+rVV10 (U = 2.4 eV on Ni) in a supercell, on paths from nudged elastic bands in the learned potential PET-OMat", "program": "The DFT code, with UPET 0.3.1 and ASE 3.30 for the paths", "known_error": "For doubly charged ions in magnets we have compared only two barriers with measurements, and r²SCAN+U was within the measured range for Co in CoO, and 0.4 eV above it for Ni in NiO, where half of that came from a saddle that ended in a higher electronic state."}, "notes": ["The barrier is the least energy, above the lowest form of one isolated vacancy, at which the hops that were found join into an endless path. The energy to make the vacancy, its binding to other defects, and zero-point motion are left out.", "The potential's own figures and the size corrections come from structures that the learned potential PET-OMat relaxed and DFT didn't. The potential was trained on PBE, and has no notion of charge.", "Each energy has its own size correction, for the strain between the defect and its periodic copies, which the potential finds in a cell of 288 atoms. The nearest copies lie hardly farther off in the larger cell, so it shows only part of the strain.", "The search follows a limited number of forms and hops, and can miss a lower path.", "Fixed settings of the search for hops, unless a run says otherwise: BFGS relaxes the defect's forms to 0.015 eV/Å or for 150 steps, whichever comes first. Each hop is first relaxed halfway along, in up to 5 of the roomiest ways past the atoms in between. Only hops that may bear on a barrier, and a few more, get a band, by one of those ways. Another way gets one only if its middle lies below that band's top, so a lower way can be missed. A band starts with 5 to 9 images between its ends, and has springs of 1 eV/Å² and the improved tangent. FIRE moves it to 0.3 eV/Å or for 25 steps, and then, with its top image climbing and looser limits for the others, to 0.04 eV/Å or for 80 steps. A band that passes a resting place is split there. A top image that hasn't settled is then moved on its own, by BFGS. A hop is given up if its ends relax to other places, if over 0.12 eV/Å is left on its top image, or if an atom jumps over 2.2 Å between images. In a larger cell BFGS relaxes each form and saddle to 0.01 eV/Å or for 110 steps, with a saddle kept from moving along its unstable mode, or along its band if none is found. It counts as lost there if its fastest atom's distance to one of its 4 nearest neighbours changes by over 0.3 Å. Any band still running 120 minutes into the search is stopped, and so is any relaxation at 180 minutes.", "Fixed settings of the denser bands in PET-OMat: up to 12 hops that still have no saddle, and may decide the easiest path or the barrier that was asked for, get such bands from two starts, and keep the lower. Those have 7 to 35 images between their ends, whatever number the run has set, and springs of 5 eV/Å². FIRE moves them whole for up to 250 steps, and only then do their top images climb, by BFGS. They are given up 220 minutes into the search, and in this potential the search's other two limits on time are 180 minutes longer than usual.", "Fixed settings of DFT's correction of a hop: it takes up to 10 quasi-Newton steps, which start from the potential's force constants and move no atom over 0.2 Å. They end once the next is predicted to change the energy by under 0.02 eV, or 0.06 after the last that is allowed, and that change is added. A saddle whose first forces reach 0.15 eV/Å (rms) is also tested by a step off it, if any step is left.", "The remaining notes are on the crystal's structure and ground state.", "In our tests on five chlorides and bromides, the gap in r²SCAN with a U was up to 1.5 eV too narrow.", "r²SCAN+U+rVV10 can choose the wrong magnetic order, or give one to a crystal that really has none."], "caution": "Some of these results are doubtful; see the notes after them.", "values": {"barrier_eV": 0.98, "path_crosses_the_crystal": "in the ab plane", "hops_calculated_in_DFT": [{"between": "two Ni sites", "length_Å": 3.47, "direction": "along a", "saddle_above_the_lowest_form_eV": 0.98}], "neighbours_of_the_moving_ion": {"at_the_limiting_saddle": "2 Cl at 2.20 Å, 4 more Cl at 2.71 Å and 2 Ni at 3.04 Å", "nearest_other_atom_there": "Cl at 4.00 Å", "nearest_Cl_there_had_they_not_moved": "1.66 Å", "nearest_Cl_when_it_is_on_its_lattice_site": "6 at 2.40 Å"}, "size_correction_in_the_barrier_eV": -0.05, "by_the_learned_potential_alone": {"barrier_eV": 0.98, "energies_along_the_limiting_hop_without_size_correction_eV": [0.0, 0.26, 0.8, 1.0, 1.03, 1.0, 0.83, 0.29, 0.0], "limiting_hop_bows_by_Å": 0.0}}, "structure": {"cell": {"a": 3.467, "c": 17.229}, "sites": [["Ni", "3a", 0, 0, 0], ["Cl", "6c", 0, 0, 0.2562]], "relaxed_in": "r²SCAN+U+rVV10 (U = 2.4 eV on Ni)", "starting_structure": "a measured one from the Crystallography Open Database"}, "ground_state": {"method": "r²SCAN+U+rVV10", "program": "dft", "energy_above_hull_meV_per_atom": 0, "magnetic_order": "antiferromagnetic"}, "notes_on_the_results": {"notes": ["The supercell has 96 atoms and repeats every 13.9 Å, with the crystal's lattice held. The vacancy is made by removing Ni²⁺, against a uniform background charge, so no polaron goes with it.", "The supercell's net moment is 2.0 μB with the vacancy at rest, and 2.0 at the saddle, where the moving Ni has 1.7. Each was started from one pattern of spins, and other states of the spins or orbitals, which weren't searched, could shift the barrier. Hops that differ only in the spins of their two sites count as one, so another of them may be lower.", "On the potential's vacancy and saddle, r²SCAN+U+rVV10 found forces of 0.07 eV/Å (rms). Relaxing them in r²SCAN+U+rVV10 moved atoms by up to 0.05 Å. That took 1 step for the vacancy and 1 step for the saddle.", "Of 2 candidate hops, the potential has a finished band for 1. Those with no finished band include one of 6.08 Å along ⟨−1 1 1⟩, whose roughly relaxed middle lies at 1.57 eV.", "Joining hops into one network in all three directions takes 1.68 eV without a size correction, by a calculation that rests partly on structures which only the potential relaxed. The search tries no hop longer than 6.3 Å, and the 1.68 eV hop is nearly that long, so it may have missed a lower path.", "For such a defect a potential can be much farther from DFT than for a simple ion in a salt. To the potential this lattice is squeezed, with a mean pressure of 1.2 GPa, which can shift its own values. PET-OMat takes no spins as input, and learned mostly from parallel ones.", "In the supercell the potential has 1.03 eV for the saddle that limits its own easiest path, and on the same structures, with no atom moved, a second potential, MACE-MPA-0, has 1.14 eV."]}, "run_times": {"this_property": ["The learned potential PET-OMat, relaxations and nudged elastic bands for a vacancy's hops, then single points of the smaller cell in MACE-MPA-0 (95 atoms, at least 1 path, minima and saddles relaxed again with 287 atoms): 4.0 min on 16 vCPUs (AMD EPYC).", "The learned potential PET-OMat, finite-difference Hessian to precondition DFT's steps, 2 runs (95 atoms): 64 to 65 s each on 4 vCPUs (AMD EPYC).", "r²SCAN+U+rVV10 single point, 4 runs (95 atoms, 1 k-point, spin-polarised, charged cell): 37 to 43 s each on 16 vCPUs (AMD EPYC), summing to 2.6 min.", "Together these used 1.9 vCPU-hours."]}}